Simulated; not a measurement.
{"formula": "Ti2IrCu", "space_group": "Cmcm", "property": "optical response and colour of a metal", "method": {"name": "r²SCAN", "program": "dft", "known_error": "In our tests on 21 metals, its reflectance near 633 nm missed the measured one by 4 percentage points in the median, but by 19 to 28 in copper, TiN and AuAl₂, and in an earlier test by 38 in VN."}, "notes": ["The spectrum is that of independent particles, without local fields or spin–orbit coupling. The free electrons' damping isn't calculated, but taken as 0.1 eV. The transitions between bands are smeared by 0.1 eV, and their lifetimes, which would smooth peaks and dips, are left out.", "A reflectance is a flat surface's at normal incidence, and the colour is that of its mirror reflection in daylight. They and ε are means over polarisations. The film is free-standing and has that mean ε, and the sunlight is AM1.5G. The sphere is far smaller than the wavelength, and a value for a range is a mean over photon energy. The dip is the lowest clear local minimum from 390 to 750 nm, and its place is only rough.", "r²SCAN puts the filled d bands of Cu too high, so any transitions from them begin too low, in a true metal by some tenths of an eV.", "The lowest plasmon is taken as the first energy at which ε₁ rises through zero with an ε₂ under 2, or under 5 if that zero is sharp. The strongest peak of energy loss can lie far higher. Over 8 eV ε₁ often grazes zero, so the plasmon can be many eV wide, and another zero could have counted. Its energy hasn't been tested against measurement."], "values": {"unscreened_plasma_energy_of_free_electrons_eV": 3.26, "least_unscreened_plasma_energy_over_polarisations_eV": 2.81, "polarisation_of_plasmon_and_onset": "along c", "lowest_plasmon_eV": 14.57, "interband_onset_eV": null, "reflectance_percent": {"450 nm": 37, "550 nm": 47, "633 nm": 56, "650 nm": 57}, "permittivity_at_633_nm": {"ε1": -3.1, "ε2": 19}, "dip_in_reflectance": {"wavelength_nm": 460, "reflectance_percent": 37}, "interband_ε2": {"0.5 eV": 46, "0.75 eV": 41, "1 eV": 47, "1.25 eV": 40, "1.5 eV": 30, "2 eV": 18, "3 eV": 15, "5 eV": 13}, "plasmonic_quality_−ε1/ε2_at_633_nm": 0.16, "colour_CIELAB": {"L*": 75, "a*": 5, "b*": 11, "C*": 12}, "sunlight_absorbed_by_an_opaque_piece_percent": 44, "daylight_through_a_10_nm_film_percent": 31, "width_of_hyperbolic_range_eV": 0.0, "absorption_of_a_small_sphere_in_water_um2_per_um3": {"400 to 700 nm": 14, "700 to 1350 nm": 4.2}, "mean_interband_ε2_from_800_to_2500_nm": 41}, "structure": {"cell": {"a": 6.309, "b": 8.628, "c": 4.285}, "sites": [["Ti", "8g", 0.2481, 0.1269, 0.25], ["Ir", "4c", 0, 0.3707, 0.25], ["Cu", "4c", 0, 0.8847, 0.25]], "relaxed_in": "r²SCAN", "starting_structure": "a calculated one from the Alexandria database"}, "ground_state": {"method": "r²SCAN", "program": "dft", "energy_above_hull_meV_per_atom": 10, "magnetic_order": "none"}, "notes_on_the_results": {"notes": ["The free electrons' plasma energy is 3.26 eV (2.8 along a, 3.4 along b and 3.6 along c). The plasmon is given for light polarised along c, where the crystal conducts best. That polarisation's ε₁ first rises through zero at 0.75 eV, but with an ε₂ of 44 that is too damped to count as a plasmon. The lowest zero that is sharp, or has little loss, is the plasmon at 14.57 eV.", "Up to 8 eV, the mean ε₂ of the transitions between bands has local peaks of 48 at 1.0 eV and 20 at 3.7 eV. For light polarised along c, the ε₂ of the transitions between bands is already over 1 at 0.3 eV, the lowest energy that is looked at, so no onset is given. A clear window, in which it stays under 1 just above the plasmon, is looked for only where the plasmon lies under 5 eV.", "At 633 nm, depending on the polarisation, it reflects 53% along a, 56% along b and 58% along c, a contrast of 5 points.", "Between 0.5 and 5 eV, a small sphere of it in water absorbs with its most prominent peak at 2.40 eV, where its cross-section for each volume is 17 μm² per μm³ and ε is 2.3 + 11i for the polarisation that absorbs most. By 5 eV that cross-section has risen further, to 39. The sphere's plasmon needs ε₁ near −3.5 and a small ε₂.", "From 3.87 eV to 4.43 eV, ε₁ is negative for one polarisation and positive for another, and that is the widest of several such stretches. But to count as hyperbolic it has to be larger in size than ε₂ in both, and no such range is 0.05 eV wide. Within that stretch it comes nearest at 4.16 eV, where ε is 2.7 + 20i along a, −1.9 + 17i along b and −0.76 + 18i along c."]}, "run_times": {"this_property": ["r²SCAN single point with independent-particle optics (8 atoms, 490 k-points, 245-point k-mesh for the optics, 129 bands, k·p interpolation between the k-points): 84 s on 4 vCPUs (AMD EPYC)."]}}